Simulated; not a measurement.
{"what": "The passage of one Pd atom through monolayer 1H-MoS₂ with no defect, at 2% biaxial tension.", "series": ["Metals through monolayer 1H-MoS₂ with no defect, at 2% biaxial tension (the metal changes)", "Pd through monolayer 1H-MoS₂ with no defect, under biaxial tension (the strain changes)"], "method": "Plane-wave PAW DFT in our DFT code, with a smooth cutoff about 450 eV, Gaussian smearing of 0.01 eV, a dipole correction and a search for lower electronic states at each minimum and top. Structures, and every value that names no other method, are from r²SCAN+rVV10 on Γ alone, at its own lattice constant. The values of HSE06+rVV10, rev-vdW-DF2, RPBE are single points at those structures, and not their own minima or saddles. HSE06's rVV10 has our DFT code's own fitted damping. RPBE has no dispersion. Each value under energies includes the change that r²SCAN+rVV10 gave on a Γ-centred 3×3 k-mesh. The periodic cell is neutral, with one guest, and the sheet free-standing, with no substrate, metal film or field. Energies are static, with no zero-point or thermal terms, and with collinear spin and no spin–orbit coupling.", "search": "The learned potential PET-MAD-S 1.6 proposed the structures: it dropped the atom on up to ten spots of each face (or of one, where they're alike) and put it at 16 random places in the sheet, all within 2.5 Å of the cell's middle, and relaxed 6 ways through, of which 1 had its minima relaxed in DFT. The minima and tops given here were then relaxed in r²SCAN+rVV10, with every atom free and the cell fixed, the tops by a climbing elastic band. The atom was also dropped on any of the usual sites that those lacked in r²SCAN+rVV10 itself. The path is the lowest over all those hops, which may be joined through copies by symmetry. Hops that looked far lower than the highest weren't climbed. No path was tried on which the atom stays behind in place of one of the sheet's, so a lower route may exist.", "lab_check": "The barriers are unchecked, as we found no measured one for a metal's passage through a known opening. Against related measurements, mostly on supported sheets or bulk crystals, r²SCAN+rVV10 missed two of our marks. Taking a top under the free atom's energy plus 0.3 eV as passable, it gave 4 of 5 reported outcomes (3 of them inferred with DFT's help), but not the only one that was blocked, Au at bilayer silica. For K on graphene it gave a binding 46% (0.46 eV) stronger, and a height just over 7% lower, than those on graphite, against marks of 25% and 7%. It met our marks on 6 bond lengths in graphene's holes (1.2% off on average; 4 are EXAFS fits of N-doped carbon powders) and on adatoms' sites and magnetism (5 of 6 right, but not Co's site).", "known_errors": "The search can miss a lower path or minimum. A second one, with other random starts and twice the effort, moved 5 of 58 random cases' barriers by over 0.1 eV: one down by 0.4 eV (53%), and four up by 8 to 14%. Another learned potential led DFT to a barrier over 0.1 eV lower in 2 of 27 (by 4 to 5%), and to such a deeper minimum in 1 of 28 (by 7% of its binding). Cells about twice as large moved 10 barriers by 0.05 eV on average (1.5% of their mean, but 45% of the smallest), and their binding energies by up to 7%, though the cases that depend most on the k-mesh weren't among them. In 4 cases VASP, on the same structures, differed by up to 0.02 eV in the barrier (at most 8%) and up to 0.13 eV in the binding energy (29% of that one).", "definitions": "A minimum counts if the guest has pulled none of the sheet's atoms from its place, or else only where no other was found. A landing is the lowest such one that an atom dropped from that side relaxed into, which can lie within the sheet, or at which the proposed paths stopped at over 2.1 Å from the middle on that side, if the way from there has the same top. A barrier is the path's top over that landing, so it leaves out the energy to get away again afterwards. The binding energy is the free atom's and the empty sheet's, less that of the deepest minimum that counts, which needn't lie on the path. A height is over the sheet's middle plane, as that lies about the atom. The solid metal is fcc Pd.", "empty_sheet": {"cell": "Mo27S54", "unstrained_lattice_constant_A": 3.172, "faces_are_alike": true, "widest_straight_channel_radius_to_the_nuclei_A": 1.87, "cell_moment_muB": {"r²SCAN+rVV10": 0.0, "HSE06+rVV10": 0.0, "rev-vdW-DF2": 0.0, "RPBE": 0.0}, "highest_filled_and_lowest_empty_level_from_the_upper_vacuum_eV": {"r²SCAN+rVV10": [-6.02, -4.72], "HSE06+rVV10": [-6.33, -4.63]}}, "free_atom_moment_muB": {"r²SCAN+rVV10": 0.0, "HSE06+rVV10": 0.0, "rev-vdW-DF2": 0.0, "RPBE": 0.0}, "energies": {"barrier_from_above_eV": {"r²SCAN+rVV10": 4.21, "HSE06+rVV10": 3.82, "rev-vdW-DF2": 4.21, "RPBE": 4.64}, "binding_energy_eV": {"r²SCAN+rVV10": 2.77, "HSE06+rVV10": 2.27, "rev-vdW-DF2": 2.46, "RPBE": 1.65}, "top_over_the_free_atom_eV": {"r²SCAN+rVV10": 1.44, "HSE06+rVV10": 1.55, "rev-vdW-DF2": 1.75, "RPBE": 3.0}, "deepest_minimum_over_the_solid_metal_eV": {"r²SCAN+rVV10": 1.67}, "top_over_the_solid_metal_eV": {"r²SCAN+rVV10": 5.87}}, "agreement": {"barrier_from_above": "The 4 functionals span 0.82 eV (19% of r²SCAN+rVV10's value), and agree on the sign.", "binding_energy": "The 4 functionals span 1.12 eV (40% of r²SCAN+rVV10's value), and agree on the sign.", "top_over_the_free_atom": "The 4 functionals span 1.56 eV (108% of r²SCAN+rVV10's value), and agree on the sign."}, "rates": {"about": "log₁₀ of the passages a second of an atom at the upper landing, by Arrhenius's law with an assumed, and not calculated, attempt frequency of 10¹³ per second. It leaves out getting away on the far side, and the atom's leaving by easier ways.", "at_100_C": {"r²SCAN+rVV10": -43.9, "HSE06+rVV10": -38.6, "rev-vdW-DF2": -43.9, "RPBE": -49.7, "spread_in_decades": 11.1}, "at_400_C": {"r²SCAN+rVV10": -18.5, "HSE06+rVV10": -15.6, "rev-vdW-DF2": -18.5, "RPBE": -21.7, "spread_in_decades": 6.1}}, "landing_from_above": {"height_A": 2.76, "nearest_neighbours_A": {"S": [2.33, 2.33, 2.33], "Mo": [2.75]}, "guest_hirshfeld_moment_muB": 0.0, "guest_bader_charge_e": 0.22, "largest_move_of_a_sheet_atom_A": 0.13, "cell_moment_muB": {"r²SCAN+rVV10": 0.0, "HSE06+rVV10": 0.0, "rev-vdW-DF2": 0.0, "RPBE": 0.0}, "highest_filled_and_lowest_empty_level_from_the_upper_vacuum_eV": {"r²SCAN+rVV10": [-5.73, -4.54], "HSE06+rVV10": [-6.06, -4.46]}}, "top_of_the_path": {"height_A": 0.28, "nearest_neighbours_A": {"S": [2.3, 2.32, 2.39], "Mo": [2.46, 2.62, 2.77]}, "guest_hirshfeld_moment_muB": 0.19, "guest_bader_charge_e": 0.09, "sheet_bonds_opened": ["Mo–S from 2.42 to 4.38 Å", "Mo–S from 2.42 to 3.92 Å"], "sheet_bonds_made": ["Mo–S from 4.04 to 2.52 Å", "Mo–S from 4.04 to 2.54 Å"], "largest_move_of_a_sheet_atom_A": 1.56, "cell_moment_muB": {"r²SCAN+rVV10": 0.0, "HSE06+rVV10": 2.0, "rev-vdW-DF2": 0.0, "RPBE": 0.0}, "highest_filled_and_lowest_empty_level_from_the_upper_vacuum_eV": {"r²SCAN+rVV10": [-5.5, -5.19], "HSE06+rVV10": [-5.79, -5.04]}, "energy_of_bending_the_sheet_alone_eV": 6.07}, "path": {"about": "From above to below, in r²SCAN+rVV10, without the finer mesh. Energies count from the landing from above, and the images' include the smearing's entropy.", "steps": [{"minimum_eV": 0.0, "height_A": 2.76, "nearest_neighbours_A": {"S": [2.33, 2.33, 2.33], "Mo": [2.75]}}, {"hop": "climbed", "top_eV": 4.16, "images_height_A": [2.76, 2.61, 2.26, 1.62, 1.13, 0.77, 0.62, 0.28, 0.0], "images_eV": [0.0, 0.45, 1.42, 3.35, 3.7, 3.94, 3.92, 4.16, 4.1], "images_cell_moment_muB": [0.0, 0.0, 0.0, 0.0, 0.0, 0.0, 2.0, 0.0, 0.0]}, {"minimum_eV": 4.1, "height_A": 0.0, "nearest_neighbours_A": {"S": [2.27, 2.27, 2.41, 2.41], "Mo": [2.42, 2.62, 2.69]}}, {"hop": "climbed", "top_eV": 4.16, "images_height_A": [0.0, -0.28, -0.69, -1.37, -1.72, -2.73, -3.02, -3.03, -2.76], "images_eV": [4.1, 4.16, 4.03, 3.99, 2.25, 0.42, 0.47, 0.47, 0.0], "images_cell_moment_muB": [0.0, 0.0, 0.0, 0.0, 0.0, 0.0, 0.0, 0.0, 0.0], "its_dips_relaxed": [{"minimum_eV": 0.4, "height_A": -2.87, "nearest_neighbours_A": {"S": [2.34, 2.34, 2.35]}}]}, {"minimum_eV": 0.0, "height_A": -2.76, "nearest_neighbours_A": {"S": [2.33, 2.33, 2.33], "Mo": [2.75]}}]}, "structures": {"about": "Cartesian positions in Å, from r²SCAN+rVV10, of the guest and of 24 of the sheet's atoms about its way.", "cell": [[14.561, 8.407, 0.0], [-14.561, 8.407, 0.0], [0.0, 0.0, 17.0]], "empty": ["Mo 4.85 -0.93 0.00", "Mo 3.24 1.87 0.00", "S 4.85 0.93 1.54", "S 4.85 0.93 -1.54", "Mo 0.00 1.87 0.00", "S 1.62 0.93 1.54", "S 1.62 0.93 -1.54", "S 0.00 3.74 1.54", "S 0.00 3.74 -1.54", "Mo 0.00 -3.74 0.00", "S 1.62 -4.67 1.54", "S 1.62 -4.67 -1.54", "Mo -1.62 -0.93 0.00", "S 0.00 -1.87 1.54", "S 0.00 -1.87 -1.54", "Mo 3.24 -3.74 0.00", "Mo 1.62 -0.93 0.00", "S 3.24 -1.87 1.54", "S 3.24 -1.87 -1.54", "S -3.24 -1.87 1.54", "S -3.24 -1.87 -1.54", "Mo -3.24 1.87 0.00", "S -1.62 0.93 1.54", "S -1.62 0.93 -1.54"], "landing_from_above": ["Pd 1.62 -0.94 2.83", "Mo 4.87 -0.93 0.02", "Mo 3.25 1.88 0.02", "S 4.87 0.94 1.54", "S 4.85 0.93 -1.53", "Mo -0.01 1.88 0.02", "S 1.62 1.05 1.61", "S 1.62 0.91 -1.48", "S -0.01 3.76 1.54", "S 0.00 3.73 -1.54", "Mo -0.01 -3.75 0.02", "S 1.62 -4.68 1.54", "S 1.62 -4.67 -1.53", "Mo -1.64 -0.93 0.02", "S -0.10 -1.92 1.61", "S 0.02 -1.86 -1.48", "Mo 3.24 -3.75 0.02", "Mo 1.62 -0.93 0.08", "S 3.33 -1.92 1.61", "S 3.21 -1.86 -1.48", "S -3.26 -1.87 1.54", "S -3.23 -1.87 -1.54", "Mo -3.24 1.87 0.00", "S -1.63 0.94 1.54", "S -1.62 0.93 -1.53"], "top_of_the_path": ["Pd 0.63 -0.67 0.35", "Mo 5.29 -1.21 -0.04", "Mo 3.19 2.25 -0.04", "S 4.76 0.83 1.43", "S 4.75 0.85 -1.53", "Mo -0.04 1.99 0.03", "S 1.64 1.10 1.60", "S 1.65 1.12 -1.54", "S -0.02 3.83 1.55", "S -0.02 3.79 -1.56", "Mo -0.16 -3.77 0.11", "S 1.63 -4.59 1.56", "S 1.57 -4.56 -1.47", "Mo -1.96 -1.06 0.09", "S -0.50 -2.09 1.80", "S -0.26 -1.92 -1.37", "Mo 3.34 -3.77 0.00", "Mo 3.02 -0.24 -0.03", "S 3.59 -1.95 1.55", "S 3.54 -1.96 -1.59", "S -3.52 -1.98 1.61", "S -3.44 -1.95 -1.54", "Mo -3.27 1.85 0.02", "S -1.69 0.93 1.56", "S -1.67 0.88 -1.46"]}, "run_times": ["relaxation with r²SCAN+rVV10 in our DFT code (3 atoms): 6 s on 8 vCPUs (AMD EPYC).", "starting structures, relaxed by the learned potential PET-MAD-S 1.6 (81 atoms): 57 s on 4 vCPUs (AMD EPYC).", "r²SCAN+rVV10 relaxations in our DFT code, with searches for lower electronic states, 9 runs (81 to 82 atoms): 90 to 377 s each on 16 vCPUs (AMD EPYC, Intel Xeon).", "a search for resting places and paths, by the learned potential PET-MAD-S 1.6 (82 atoms): 712 s on 8 vCPUs (Intel Xeon).", "r²SCAN+rVV10 climbing elastic band in our DFT code, with a search for lower electronic states at its top, 4 runs (82 atoms): 798 to 3,562 s each on 16 vCPUs (AMD EPYC).", "single points in our DFT code, with searches for lower electronic states, by r²SCAN+rVV10, rev-vdW-DF2, RPBE, 4 runs (1 to 82 atoms): 143 to 3,452 s each on 16 vCPUs (AMD EPYC, Intel Xeon).", "HSE06+rVV10 single point in our DFT code, started from r²SCAN+rVV10's, with searches for lower electronic states, 2 runs (82 atoms): 51 to 60 s each on one H100.", "single points in our DFT code, with searches for lower electronic states, by r²SCAN+rVV10 (81 atoms): 173 s on 16 vCPUs (AMD EPYC).", "HSE06+rVV10 single point in our DFT code, started from r²SCAN+rVV10's, with searches for lower electronic states, 2 runs (1 to 81 atoms): 25 to 37 s each on one H200.", "r²SCAN+rVV10 relaxation of the solid metal in our DFT code (1 atoms): 8 s on 8 vCPUs (AMD EPYC)."]}